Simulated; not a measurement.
{"subject": "Diffusion of one Cu adatom on two layers of pseudomorphic Zn on Cu(100)", "series": ["Adatoms on two layers of pseudomorphic Zn on Cu(100), in which the adatom changes", "Cu adatoms on Cu(100), with a pseudomorphic cap beneath them, in which the cap changes"], "substrate": "The cell has Cu₆₄Zn₃₂ and one adatom, in 10.07 × 10.07 Å at 90°, and is 24.4 Å high. It was cut from the fcc crystal (a = 3.561 Å in r²SCAN+rVV10), with close-packed rows along x, and its lowest 32 atoms are held. The added element's arrangement is a chosen model, begun on the sites that continue the metal's own stacking, and wasn't compared with others, such as mixed, clustered or misfitted ones. The clean slab was relaxed in each semilocal method, also from one random shake, after which it distorted by up to 0.46 Å in r²SCAN+rVV10 (which lowers the cell by 0.77 eV). Each method keeps its own lowest structure, and the others' began from r²SCAN+rVV10's. The lowest site's slab was also relaxed without its adatom. It ended under that clean slab, by 0.17 eV in r²SCAN+rVV10 (with atoms moved by up to 1.0 Å), 0.14 eV in PBEsol (with atoms moved by up to 1.0 Å) and 0.12 eV in RPBE (with atoms moved by up to 1.0 Å). So there adsorption energies count from that reconstructed layer, which this cell's size may select, and whose arrangement the site may or may not share. The clean surface's other values, the changes from it and the names of places are of the first structure. No other reconstruction was tried, whatever the real face does.", "method": {"r²SCAN+rVV10": "Plane-wave PAW in the DFT code, with a cutoff of 450 eV (the middle of a smooth one), 3 × 3 k-points centred on Γ, Gaussian smearing of 0.15 eV extrapolated to zero, and a dipole correction. Sites and saddles were run without spin, unless a test of each found a lower magnetic state. Each site and saddle is converged to 0.03 eV/Å on DFT's own forces, and each saddle's DFT curvature along its path is negative or nearly zero, unless a doubt says otherwise. Forces had an SCF tolerance of 1e-6 eV an atom, which is looser than the default. Each energy had the default, and the program's search for lower electronic states.", "PBEsol": "Converged in the same way at its own lattice constant (+0.1%), with a cutoff of 420 eV. Its points began at r²SCAN+rVV10's, and it had no search of its own for other sites or paths.", "RPBE": "Converged in the same way at its own lattice constant (+3.2%), with a cutoff of 420 eV. r²SCAN+rVV10's points didn't give its barriers, so it had a search of its own, from those paths.", "search": "The learned potential PET-MAD-S v1.6.0, corrected to this case's 144 r²SCAN+rVV10 points, proposed the structures. From 9 unlike places it found 5 sites and traced 42 paths between sites, and 2 exchanges with one surface atom, of which DFT followed the lowest if it came within about 0.6 eV of the hops. Every energy here is DFT's, but which sites a saddle joins, and the stability of each point in other directions, rest on that corrected potential.", "left_out": "The energies have no zero-point or thermal part, and no spin–orbit coupling. The cell is neutral, and the surface has no defects but those named."}, "known_errors": ["No measurement on a strained, capped, alloyed or partly covered metal was compared. Against 87 measured barriers on flat faces, mostly of metals, r²SCAN+rVV10's median error is 26% (0.08 eV), more often too high than too low, which misses our mark of 20%. Between cases that share an adatom or a substrate and differ by over 0.1 eV, it has the right order in 169 of 186 pairs, with a mean error of 47% of the mean difference. The measurements have errors too, and those of different laboratories sometimes differ severalfold. On the 67 that all three have, the median errors are 25% in r²SCAN+rVV10, 26% in PBEsol and 19% in RPBE.", "Against 26 measured adsorption energies of metal atoms, nearly all on metals, r²SCAN+rVV10's median error is 26% (0.53 eV; always guessing the measured median gives 15%), and it binds too strongly in 21. That misses our mark of 10%.", "A harder search from other starts, begun on another potential, was made for 24 random cases of this sort. It changed none of 31 barriers by over 0.03 eV, and 2 more had a value in only one of the searches. Rearranged structures are only met by chance, and it met one over 0.1 eV below the usual search's lowest in 1 of those cases. In one its lowest site was 1.6 eV (20%) higher.", "In 15 random cases on flat metals, two more layers with a finer k-mesh and more vacuum changed barriers by a mean of 0.01 eV (2% of their mean size) and at most 0.03 eV, and adsorption energies by a mean of 0.04 eV (1% or less of their mean size) and at most 0.14 eV. In 1 case the larger cell gave no barrier. In one more the two cells' lowest sites were unlike structures, 2.8 eV apart.", "In 11 random cases on flat metals, a wider cell changed barriers by a mean of 0.01 eV (3% of their mean size) and at most 0.07 eV, and adsorption energies by a mean of 0.04 eV (1% of their mean size) and at most 0.11 eV. In one more the two cells' lowest sites were unlike structures, 1.1 eV apart."], "meanings": "An adsorption energy is from the clean slab and the free atom, and is negative where the atom binds. A barrier for hopping is the highest saddle on the lowest route that was found from the adatom's lowest site to a copy of it, less that site's energy. A structure counts as rearranged, and not as a site, if an atom of the slab has left its place, or if the adatom lies over 2 Å below where it would touch the slab from above (by covalent radii). In an exchange the adatom takes a surface atom's place, and that atom becomes the adatom. Its barrier also counts from the lowest site.", "doubts": ["Some of these results are doubtful; see the notes after them."], "energies_eV": {"barrier for hopping, in the easiest direction": {"r²SCAN+rVV10": 0.211, "PBEsol": 0.207}, "barrier for exchange with a surface atom": {"r²SCAN+rVV10": 0.112, "PBEsol": 0.102, "RPBE": 0.034}, "adsorption energy": {"r²SCAN+rVV10": -3.377, "PBEsol": -3.346, "RPBE": -2.504}, "adsorption energy in the rearranged structure": {"r²SCAN+rVV10": -4.121}}, "not_found": ["The barrier for hopping in the easiest direction isn't given in RPBE, as RPBE's lowest route runs below the site from which it starts, by 0.14 eV on the corrected potential, so the atom may be trapped on the way. That route's top lies 0.12 eV above the site.", "The barrier for hopping in any other direction isn't given in r²SCAN+rVV10 and PBEsol, as r²SCAN+rVV10's lowest route is at its top mostly a shift of the whole reconstructed layer, and not a move of the adatom. That route's top lies 0.31 and 0.26 eV above the site.", "The barrier for hopping in any other direction isn't given in RPBE, as RPBE's lowest route runs below the site from which it starts, by 0.13 eV on the corrected potential, so the atom may be trapped on the way. That route's top lies 0.12 eV above the site."], "agreement_between_methods": ["The barrier for hopping spans 0.004 eV among these 2 methods, or 2% of their mean size.", "The adsorption energy spans 0.873 eV among these 3 methods, or 28% of their mean size.", "Of the easiest hop and exchange, exchange is lower in r²SCAN+rVV10 and PBEsol.", "They agree on the sign of each energy that more than one of them gives."], "routes_in_r²SCAN+rVV10": {"barrier for hopping, in the easiest direction": "On the corrected potential the route has 4 moves, of 1.3, 1.3, 1.3 and 1.2 Å, and advances by (0.0, -5.0) Å.", "barrier for exchange with a surface atom": "On the corrected potential the Zn atom that is pushed out ends 2.6 Å from where the adatom was."}, "sites_and_saddles_in_r²SCAN+rVV10": {"lowest site": {"nearest_neighbours_A": "2 Zn at 2.39, 1 Zn at 2.41, 1 Zn at 2.42", "height_over_the_clean_slab's_outermost_atom_A": 1.29, "most_displaced_atom_of_the_slab": "Zn, by 1.04 Å, with its neighbours 1 Zn at 2.50, 1 Zn at 2.53, 1 Zn at 2.59, 1 Zn at 2.61, 1 Zn at 2.64, 1 Zn at 2.65, 1 Zn at 2.82, 1 Zn at 2.84 Å", "adatom's_Bader_charge_e": -0.15, "adatom's_Hirshfeld_moment_muB": 0.0, "atoms_around_the_adatom_A": "Cu 0.00 0.00 0.00; Zn -1.49 1.29 -1.36; Zn -1.47 -1.32 -1.36; Zn 1.48 1.30 -1.40; Zn 1.48 -1.29 -1.41; Zn -0.08 0.00 -3.43; Zn 3.73 0.00 -1.04"}, "saddle of the hop in the easiest direction": {"energy_over_the_lowest_site_eV": 0.211, "nearest_neighbours_A": "1 Zn at 2.29, 1 Zn at 2.34, 1 Zn at 2.37, 1 Zn at 2.68", "height_over_the_clean_slab's_outermost_atom_A": 1.21, "most_displaced_atom_of_the_slab": "Zn, by 1.25 Å, with its neighbours 1 Cu at 2.37, 1 Zn at 2.51, 2 Zn at 2.63, 1 Zn at 2.66 Å", "adatom's_Bader_charge_e": -0.14, "adatom's_Hirshfeld_moment_muB": 0.0, "adatom's_rough_share_of_the_motion_along_the_path": 0.45, "atoms_around_the_adatom_A": "Cu 0.00 0.00 0.00; Zn 1.72 -0.19 -1.49; Zn -1.86 1.20 -0.73; Zn -1.74 -1.43 -0.75; Zn 0.93 2.24 -1.13; Zn 0.93 -2.59 -1.14; Zn -0.04 1.07 -3.37; Zn -0.03 -1.43 -3.37; Zn -1.47 3.66 -0.97; Zn 3.78 1.14 -1.00"}, "saddle of the hop in another direction, whose barrier isn't given": {"energy_over_the_lowest_site_eV": 0.313, "place": "a fourfold hollow", "nearest_neighbours_A": "1 Zn at 2.37, 1 Zn at 2.38, 1 Zn at 2.40, 1 Zn at 2.41", "height_over_the_clean_slab's_outermost_atom_A": 1.35, "most_displaced_atom_of_the_slab": "Zn, by 0.27 Å", "adatom's_Bader_charge_e": -0.14, "adatom's_Hirshfeld_moment_muB": 0.0, "adatom's_rough_share_of_the_motion_along_the_path": 0.0, "atoms_around_the_adatom_A": "Cu 0.00 0.00 0.00; Zn -1.69 0.94 -1.38; Zn 1.63 -1.03 -1.40; Zn 1.11 1.63 -1.38; Zn -1.09 -1.70 -1.31; Zn -0.04 0.02 -3.48; Zn -0.99 3.40 -1.33; Zn 3.58 0.74 -1.30; Zn 0.97 -3.49 -1.38; Zn -3.62 -0.89 -1.40"}, "saddle of the exchange": {"energy_over_the_lowest_site_eV": 0.112, "nearest_neighbours_A": "1 Zn at 2.31, 1 Zn at 2.38, 1 Zn at 2.41, 1 Zn at 2.47", "height_over_the_clean_slab's_outermost_atom_A": 1.21, "most_displaced_atom_of_the_slab": "Zn, by 1.04 Å, with its neighbours 1 Cu at 2.31, 1 Zn at 2.45, 1 Zn at 2.54, 1 Zn at 2.58, 1 Zn at 2.64 Å", "adatom's_Bader_charge_e": -0.15, "adatom's_Hirshfeld_moment_muB": 0.0, "adatom's_rough_share_of_the_motion_along_the_path": 0.03, "atoms_around_the_adatom_A": "Cu 0.00 0.00 0.00; Zn -1.92 0.70 -1.09; Zn 1.57 -1.17 -1.35; Zn 1.41 1.45 -1.30; Zn -1.25 -1.86 -1.03; Zn -0.10 -0.01 -3.29; Zn -1.05 3.09 -1.06; Zn 3.72 0.15 -0.96; Zn 1.47 -3.64 -1.31; Zn 0.08 -2.51 -3.34"}, "end of the exchange": {"nearest_neighbours_A": "1 Zn at 2.35, 1 Zn at 2.46, 1 Zn at 2.49, 1 Zn at 2.50, 2 Zn at 2.52, 1 Zn at 2.58, 1 Zn at 2.64, 1 Zn at 2.66", "height_over_the_clean_slab's_outermost_atom_A": -0.41, "most_displaced_atom_of_the_slab": "Zn, by 1.99 Å, with its neighbours 1 Zn at 2.33, 1 Cu at 2.35, 1 Zn at 2.46, 1 Zn at 2.60 Å", "place": "in the place of the atom that it pushed out", "adatom's_Bader_charge_e": -0.3, "adatom's_Hirshfeld_moment_muB": 0.0, "atoms_around_the_adatom_A": "Cu 0.00 0.00 0.00; Zn -1.67 0.99 1.32; Zn 0.91 -1.27 -1.91; Zn -0.36 -2.44 0.34; Zn 0.93 1.28 -1.94; Zn 2.09 1.27 0.57; Zn 2.10 -1.27 0.60; Zn -0.11 2.56 0.24; Zn -1.62 -1.20 -1.70; Zn -1.59 1.29 -1.70; Zn -3.05 -1.13 0.71; Cu -0.38 0.02 -3.71; Zn 3.43 -1.25 -1.89; Zn 3.44 1.27 -1.91"}, "other site 1": {"energy_over_the_lowest_site_eV": 0.001, "nearest_neighbours_A": "1 Zn at 2.39, 1 Zn at 2.40, 1 Zn at 2.41, 1 Zn at 2.42", "height_over_the_clean_slab's_outermost_atom_A": 1.3, "most_displaced_atom_of_the_slab": "Zn, by 1.03 Å, with its neighbours 2 Zn at 2.50, 1 Zn at 2.64, 3 Zn at 2.65, 1 Zn at 2.84, 1 Zn at 2.85 Å", "adatom's_Bader_charge_e": -0.15, "adatom's_Hirshfeld_moment_muB": 0.0, "atoms_around_the_adatom_A": "Cu 0.00 0.00 0.00; Zn -1.48 1.28 -1.37; Zn -1.46 -1.33 -1.35; Zn 1.48 -1.28 -1.41; Zn 1.47 1.31 -1.41; Zn -0.07 0.00 -3.44; Zn 3.73 0.02 -1.05"}, "rearranged structure": {"energy_over_the_lowest_site_eV": -0.744, "nearest_neighbours_A": "1 Zn at 2.34, 2 Zn at 2.40, 2 Zn at 2.48, 2 Zn at 2.52, 2 Zn at 2.56", "height_over_the_clean_slab's_outermost_atom_A": -0.51, "most_displaced_atom_of_the_slab": "Zn, by 1.94 Å, with its neighbours 1 Cu at 2.52, 1 Zn at 2.53, 1 Zn at 2.55, 1 Zn at 2.56, 1 Zn at 2.61, 1 Zn at 2.63 Å", "adatom's_Bader_charge_e": -0.39, "adatom's_Hirshfeld_moment_muB": 0.0, "atoms_around_the_adatom_A": "Cu 0.00 0.00 0.00; Zn 2.25 -0.01 0.65; Zn -1.43 1.30 1.43; Zn -1.43 -1.30 1.43; Zn 1.16 1.25 -1.80; Zn 1.16 -1.25 -1.80; Zn 0.63 2.40 0.42; Zn 0.63 -2.40 0.43; Zn -1.56 1.26 -1.59; Zn -1.56 -1.27 -1.59; Zn -3.37 0.00 0.48; Cu -0.29 0.00 -3.54; Zn 3.57 0.00 -1.59; Zn -1.31 -3.77 1.29; Zn -1.31 3.77 1.29"}}, "in_the_other_searches": {"RPBE": {"lowest site": {"nearest_neighbours_A": "2 Zn at 2.46, 2 Zn at 2.48", "size_of_the_adatom's_moment_muB": 0.0}, "saddle of the easiest hop": {"nearest_neighbours_A": "2 Zn at 2.43, 2 Zn at 2.51", "size_of_the_adatom's_moment_muB": 0.0}}}, "clean_surface": {"work_function_eV": {"r²SCAN+rVV10": 4.56, "PBEsol": 4.51, "RPBE": 4.21}, "top_layer's_d_band_centre_from_the_Fermi_level_eV": {"r²SCAN+rVV10": {"Zn": -7.66}}}, "free_atom": {"moment_muB": {"r²SCAN+rVV10": 1.0, "PBEsol": 1.0, "RPBE": 1.0}}, "notes_on_the_results": {"doubts": ["The search in RPBE ended with a site or path that DFT hadn't converged and that might change a barrier.", "The search in RPBE stopped at its limit of paths or time, with rival routes untraced, so a barrier may be too high, and the direction that is called the easiest is only the easiest that was found.", "r²SCAN+rVV10 converged on a lower minimum than the one given, which the search's last paths don't include, so it may have missed a lower site.", "RPBE converged on a lower minimum than the one given, which the search's last paths don't include, so it may have missed a lower site.", "The search met a structure in which the atom has gone beneath the surface, or displaced or reacted with its atoms, and which is 0.74 eV lower in r²SCAN+rVV10 and 0.86 eV lower in RPBE. So any barriers are those of a metastable adatom, and the barrier to that structure, which wasn't calculated, may be lower.", "In RPBE a path between sites that is lower than the hop leads down into a rearranged structure, on the corrected potential. It wasn't counted as a hop, so the atom may well sink or react before it hops, and no rates are given.", "At the saddle of the hop in the easiest direction an atom far from the adatom has moved by 1.0 Å, so its energy probably depends on the cell's size.", "At the saddle of the exchange an atom far from the adatom has moved by 0.9 Å, so its energy probably depends on the cell's size.", "At the end of the exchange an atom far from the adatom has moved by 0.5 Å, so its energy probably depends on the cell's size.", "At the rearranged structure an atom far from the adatom has moved by 1.2 Å, so its energy probably depends on the cell's size."]}, "run_times": ["r²SCAN+rVV10 relaxation of a bulk metal in the DFT code (1 atoms): 8 s on 8 vCPUs (AMD EPYC).", "r²SCAN+rVV10 relaxation of a clean slab (96 atoms): 544 s on 16 vCPUs (AMD EPYC).", "search for sites and paths on the learned potential PET-MAD-S v1.6.0 (97 atoms): 805 s on 8 vCPUs (AMD EPYC).", "r²SCAN+rVV10 single points that steer the search in the DFT code, 13 runs (97 atoms): 53 to 409 s each on 16 vCPUs (AMD EPYC, Intel Xeon).", "search for sites and paths on the learned potential PET-MAD-S v1.6.0, corrected to the DFT points so far, 2 runs (97 atoms): 2,070 to 4,253 s each on 8 vCPUs (AMD EPYC).", "r²SCAN+rVV10 points that settle a minimum, and its search for lower states, in the DFT code, 8 runs (97 atoms): 520 to 2,281 s each on 16 vCPUs (AMD EPYC, Intel Xeon, Intel Xeon 6975P-C).", "r²SCAN+rVV10 points that settle a saddle, and its search for lower states, in the DFT code, 15 runs (97 atoms): 590 to 3,997 s each on 16 vCPUs (AMD EPYC, Intel Xeon).", "search for sites and paths on the learned potential PET-MAD-S v1.6.0, corrected to the DFT points so far, 39 runs (97 atoms): 1,012 to 13,436 s each on 16 vCPUs (AMD EPYC, Intel Xeon).", "r²SCAN+rVV10 single point of a clean slab, with the search for lower states, in the DFT code (96 atoms): 673 s on 16 vCPUs (AMD EPYC).", "r²SCAN+rVV10 states of a free atom in the DFT code (1 atoms): 31 s on 8 vCPUs (AMD EPYC).", "PBEsol relaxation of a bulk metal in the DFT code (1 atoms): 7 s on 8 vCPUs (AMD EPYC).", "PBEsol relaxation of a clean slab, 2 runs (96 atoms): 15 to 263 s each on 16 vCPUs (AMD EPYC).", "PBEsol single point of a clean slab, with the search for lower states, in the DFT code (96 atoms): 383 s on 16 vCPUs (Intel Xeon).", "PBEsol states of a free atom in the DFT code (1 atoms): 11 s on 8 vCPUs (AMD EPYC).", "PBEsol points that settle a minimum, and its search for lower states, in the DFT code, 3 runs (97 atoms): 316 to 1,098 s each on 16 vCPUs (AMD EPYC, Intel Xeon).", "PBEsol points that settle a saddle, and its search for lower states, in the DFT code, 7 runs (97 atoms): 433 to 832 s each on 16 vCPUs (AMD EPYC, AMD EPYC 9755, Intel Xeon).", "RPBE relaxation of a bulk metal in the DFT code (1 atoms): 6 s on 8 vCPUs (AMD EPYC).", "RPBE relaxation of a clean slab, 2 runs (96 atoms): 26 to 296 s each on 16 vCPUs (AMD EPYC).", "RPBE single point of a clean slab, with the search for lower states, in the DFT code (96 atoms): 585 s on 16 vCPUs (AMD EPYC).", "RPBE states of a free atom in the DFT code (1 atoms): 11 s on 8 vCPUs (AMD EPYC).", "RPBE points that settle a minimum, and its search for lower states, in the DFT code, 21 runs (97 atoms): 273 to 1,597 s each on 16 vCPUs (AMD EPYC, AMD EPYC 9755, Intel Xeon, Intel Xeon 6975P-C, Intel Xeon Platinum 8488C).", "RPBE points that settle a saddle, and its search for lower states, in the DFT code, 27 runs (97 atoms): 187 to 2,069 s each on 16 vCPUs (AMD EPYC, AMD EPYC 9755, Intel Xeon, Intel Xeon Platinum 8488C).", "RPBE single points that steer the search in the DFT code, 16 runs (97 atoms): 99 to 472 s each on 16 vCPUs (AMD EPYC, AMD EPYC 9755, Intel Xeon, Intel Xeon 6975P-C).", "r²SCAN+rVV10 single points that steer the search in the DFT code, 3 runs (97 atoms): 11 to 16 s each on one H100.", "r²SCAN+rVV10 points that settle a saddle, and its search for lower states, in the DFT code, 2 runs (97 atoms): 55 to 79 s each on one H100.", "r²SCAN+rVV10 points that settle a minimum, and its search for lower states, in the DFT code, 3 runs (97 atoms): 41 to 46 s each on one H100.", "PBEsol points that settle a minimum, and its search for lower states, in the DFT code (97 atoms): 42 s on one H100.", "RPBE points that settle a minimum, and its search for lower states, in the DFT code, 12 runs (97 atoms): 35 to 75 s each on one H100.", "RPBE single points that steer the search in the DFT code, 12 runs (97 atoms): 12 to 28 s each on one H100.", "RPBE points that settle a saddle, and its search for lower states, in the DFT code, 11 runs (97 atoms): 31 to 112 s each on one H100.", "r²SCAN+rVV10 relaxation of a clean slab (96 atoms): 14 s on one H100.", "r²SCAN+rVV10 single point of a clean slab, with the search for lower states, in the DFT code (96 atoms): 32 s on one H100.", "PBEsol relaxation of a clean slab (96 atoms): 14 s on one H100.", "PBEsol single point of a clean slab, with the search for lower states, in the DFT code (96 atoms): 25 s on one H100.", "RPBE relaxation of a clean slab (96 atoms): 11 s on one H100.", "RPBE single point of a clean slab, with the search for lower states, in the DFT code (96 atoms): 23 s on one H100."]}